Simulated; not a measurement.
{"formula": "Nb6RhZn", "space_group": "I4/mmm", "property": "relaxed structure and formation energy", "method": {"name": "r²SCAN", "program": "dft", "known_error": "On alloys and other crystals with few anions or none in our tests, it missed measured formation enthalpies by 0.05 eV per atom and volumes by 1.5% on average. Its competing phases and elements may have used any of our builds. Put on one zero, their energies agreed within 0.13 meV per atom in nine of ten, but about one magnetic run in fifty ended in another state."}, "notes": ["A learned potential took the relaxation's first steps, and DFT finished it. No distortion of lower symmetry was looked for, except any that an order of spins or orbitals brings, so the crystal may be unstable against one.", "The hull is built from a list of measured and predicted phases of these elements, in the same method. Most of those were relaxed by a learned potential and then loosely by DFT, which in a few left the potential's cell as it was.", "In our tests the cohesive energies of 22 transition metals missed by 0.4 eV per atom on average, and a compound carries its elements' errors in proportion.", "The states at the Fermi level are averaged over about 0.1 eV.", "A label such as Nb1 counts that element's sites, in the structure's order.", "The formation energy is relative to bcc Nb, fcc Rh and hcp Zn.", "Our list of phases has no other structure of this formula, so none was compared."], "values": {"formation_energy_eV_per_atom": -0.116, "energy_above_hull_meV_per_atom": 97, "cohesive_energy_eV_per_atom": 5.8, "band_gap_eV": 0.0, "states_at_fermi_level_per_eV_per_atom": 0.72, "unenhanced_sommerfeld_coefficient_mJ_per_K2_per_mol_of_atoms": 1.69, "density_g_per_cm3": 8.84, "volume_Å3_per_atom": 17.04, "magnetic_order": "none", "dimensions_of_bonding": 3, "is_polar": false, "nearest_neighbours_Å": {"Nb–Nb": 2.78, "Nb–Rh": 2.81, "Nb–Zn": 2.81}, "neighbours": {"Nb1": "12 Nb (4 at 2.78, 4 at 2.83 and 4 at 3.32 Å), 1 Zn at 3.06 Å and 1 Rh at 3.15 Å", "Nb2": "10 Nb at 2.78 to 3.32 Å, 2 Rh at 2.81 Å and 2 Zn at 2.81 Å", "Rh": "10 Nb (8 at 2.81 and 2 at 3.15 Å) and 4 Zn at 3.32 Å", "Zn": "10 Nb (8 at 2.81 and 2 at 3.06 Å) and 4 Rh at 3.32 Å"}, "lowest_mixture_of_other_formulas": [{"formula": "Nb8Rh", "space_group": "I4/mmm", "share_of_atoms": 0.482, "formation_energy_eV_per_atom": -0.157, "structure_is_from": "OQMD"}, {"formula": "Nb3Rh", "space_group": "Pm-3n", "share_of_atoms": 0.286, "formation_energy_eV_per_atom": -0.315, "structure_is_from": "the Materials Project"}, {"formula": "Nb6Zn7", "space_group": "R-3m", "share_of_atoms": 0.232, "formation_energy_eV_per_atom": -0.204, "structure_is_from": "the Materials Project"}], "energy_above_that_mixture_meV_per_atom": 97}, "structure": {"cell": {"a": 4.688, "c": 12.403}, "sites": [["Nb", "4e", 0, 0, 0.2536], ["Nb", "8g", 0, 0.5, 0.1253], ["Rh", "2a", 0, 0, 0], ["Zn", "2b", 0, 0, 0.5]], "relaxed_in": "r²SCAN", "before_relaxation": {"source": "a calculated one from the Alexandria database", "space_group": "I4/mmm", "cell": {"a": 4.722, "c": 12.472}, "sites": [["Nb", "4e", 0, 0, 0.2538], ["Nb", "8g", 0, 0.5, 0.1252], ["Rh", "2a", 0, 0, 0], ["Zn", "2b", 0, 0, 0.5]]}}, "notes_on_the_results": {"notes": ["No lower state came from starting with parallel spins."]}, "run_times": {"relaxation_and_ground_state": ["The learned potential PET-MAD, first guess at the structure, which DFT may not use (8 atoms): 10 s on 4 vCPUs (Intel Xeon).", "r²SCAN single point, 5 runs (8 atoms): from 12 s (75 k-points, spin-polarised) to 23 s (800 k-points) on 4 vCPUs (Intel Xeon), summing to 79 s.", "r²SCAN relaxation (8 atoms, 256 k-points, 6 steps): 21 s on 4 vCPUs (Intel Xeon).", "r²SCAN single point with band energies (8 atoms, 400 k-points, bands at 153 k-points): 24 s on 4 vCPUs (Intel Xeon).", "Together these used 8.9 vCPU-minutes."]}}